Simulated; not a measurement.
{"material": "amorphous Hf₅₄Sc₂₅Zr₂₁ oxide", "nominal_atomic_percent": {"Hf": 18.78, "O": 65.22, "Sc": 8.7, "Zr": 7.3}, "how_its_cells_were_made": "The learned potential PET-MAD-S 1.6 cooled 6 melts of about 100 atoms (starting temperature 4200 to 4500 K) at 93 to 98 K/ps, with its pressure corrected to DFT's, to 45% of their starting temperature, and then to 300 K in a few ps. VASP, in r²SCAN+rVV10 without spin, then relaxed each glass's atoms and volume at 0 K. Springs kept the hot anions from pairing. So fast a quench leaves more disorder than a real glass has, and the composition may really crystallise or unmix.", "cell": "Number 3 of 6. One cell's values scatter about the glass's.", "atoms_in_the_cell": {"Hf": 19, "O": 66, "Sc": 8, "Zr": 8}, "structure": {"method": "A learned potential's quench, last relaxed in r²SCAN+rVV10 by our DFT code.", "cubic_cell_side_angstrom": 10.703, "positions_angstrom": {"Hf": [[8.54, 8.29, 5.23], [6.65, 4.86, 5.97], [4.12, 7.11, 7.52], [8.85, 2.95, 3.89], [0.51, 3.89, 1.49], [8.61, 8.93, 0.41], [2.43, 8.84, 10.11], [8.92, 3.13, 8.85], [0.93, 1.04, 0.03], [6.64, 10.26, 3.13], [9.98, 0.17, 2.76], [2.9, 3.9, 6.49], [2.74, 9.43, 2.69], [4.27, 0.94, 8.62], [5.63, 8.39, 10.19], [1.79, 2.14, 3.92], [0.47, 5.64, 9.43], [0.21, 7.4, 2.76], [4.83, 3.83, 3.61]], "O": [[0.01, 2.84, 10.21], [2.4, 7.94, 1.21], [5.62, 5.7, 4.55], [4.27, 8.39, 5.98], [0.56, 1.62, 1.99], [1.67, 2.29, 5.97], [2.83, 3.94, 4.35], [0.85, 7.49, 9.54], [2.31, 0.06, 4.18], [3.78, 7.32, 9.59], [8.13, 1.24, 2.68], [2.3, 8.44, 7.68], [0.14, 3.56, 3.46], [3.75, 2.02, 3.21], [7.73, 6.58, 6.3], [2.1, 7.99, 4.13], [7.48, 7.14, 10.18], [2.35, 2.82, 0.97], [6.99, 9.84, 10.14], [9.13, 8.93, 9.08], [5.19, 7.22, 1.04], [10.52, 1.3, 4.36], [5.63, 5.55, 7.69], [2.43, 1.5, 9.38], [10.12, 3.47, 7.19], [10.05, 5.16, 0.35], [9.53, 1.17, 8.2], [9.5, 7.39, 1.36], [7.42, 4.16, 10.22], [7.86, 9.32, 6.87], [1.81, 5.08, 0.14], [8.59, 3.65, 1.89], [5.06, 2.12, 10.15], [1.83, 4.59, 8.27], [5.93, 8.13, 8.14], [8.51, 1.78, 5.63], [4.9, 3.42, 5.77], [4.7, 9.17, 2.96], [4.0, 5.72, 2.77], [9.71, 10.58, 0.72], [0.61, 10.27, 6.54], [6.65, 8.4, 4.53], [8.63, 4.55, 5.12], [6.75, 3.21, 4.29], [7.23, 3.38, 7.54], [4.0, 3.03, 8.05], [8.73, 9.74, 3.89], [4.21, 9.88, 9.71], [6.16, 0.64, 7.67], [7.16, 8.82, 1.8], [9.86, 7.0, 4.36], [9.89, 7.59, 6.91], [4.35, 4.75, 10.23], [3.76, 0.13, 6.84], [2.6, 10.66, 1.02], [6.04, 0.3, 4.92], [5.89, 0.69, 1.65], [5.53, 3.33, 1.77], [7.87, 1.71, 9.94], [1.19, 5.7, 2.56], [9.33, 5.56, 8.44], [0.95, 10.08, 9.59], [3.38, 5.84, 6.22], [0.55, 9.36, 2.58], [1.06, 5.25, 5.68], [7.27, 6.07, 2.51]], "Sc": [[4.13, 1.63, 1.31], [0.25, 8.93, 8.04], [6.52, 1.92, 5.96], [5.75, 3.97, 9.01], [3.52, 6.12, 0.82], [5.81, 9.62, 6.34], [7.89, 0.07, 8.62], [2.43, 5.96, 4.29]], "Zr": [[9.97, 5.49, 6.24], [7.11, 2.29, 1.03], [8.03, 7.41, 8.15], [2.82, 3.54, 9.77], [2.51, 9.61, 5.92], [5.73, 7.16, 3.05], [8.14, 5.58, 0.87], [10.43, 1.53, 6.43]]}}, "density": {"method": "The volume that VASP's r²SCAN+rVV10 gave after the learned potential's quench.", "known_error": "It was 4% from the measured density (root mean square) in 45 oxide glasses and dense films.", "g_per_cm3": 7.5}, "thermal_conductivity": {"method": "Calculated by the harmonic theory of Allen and Feldman, in r²SCAN+rVV10 without spin, by our plane-wave PAW DFT code. That relaxed the cell's atoms again at its volume, to 0.003 eV/Å, and found its force constants by perturbation theory, at 500 eV and Γ. They were interpolated to 4×4×4 wavevectors, with the long-ranged forces of the Born charges. A mode's diffusivity sums its couplings to the others by the heat flux, and we gave that sum's delta function a Gaussian's standard deviation of 1.1 meV, which is four spacings of the lower half of the modes. The modes have Bose–Einstein statistics, and the structure is frozen at every temperature. Anharmonicity, the long free paths of sound waves, any electrons' heat and a film's interfaces are left out.", "known_error": "It usually reads low, and it failed its check on films. For about 55 bulk oxide glasses at room temperature, it gave a median 0.8 of the measured value, and 0.65 to 1.1 for eight in ten. About a quarter of those were measured as diffusivities, which we multiplied by our own heat capacities. For 19 oxide and nitride films the median was 0.8 too, but that range was 0.5 to 1.6, and it predicted the changes between one laboratory's films no better than assuming none. In–Zn and In–Ga–Zn oxides read 0.45 to 0.75, and no oxide of Hf or Zr could be checked. Other temperatures are nearly unchecked, and the cold values can be much lower still, as Si₃N₄'s was at 100 K.", "at_300_k_w_per_m_k": 0.918, "along_x_y_and_z_at_300_k_w_per_m_k": [0.923, 0.891, 0.939], "by_temperature_w_per_m_k": {"100 K": 0.43, "150 K": 0.614, "200 K": 0.751, "250 K": 0.848, "300 K": 0.918, "400 K": 1.0, "500 K": 1.05, "600 K": 1.08}}, "dielectric_response": {"method": "Perturbation theory in r²SCAN+rVV10 by our DFT code, on a shifted 2×2×2 mesh, with the ions' part from the harmonic modes at Γ. One soft mode can dominate that part in a cell.", "known_error": "These weren't themselves checked against measurements. In 356 oxide cells both constants were a median 2% above those of a method in VASP, whose static constant erred by about 25% against measured oxides. That one was 1.6 to 1.8 times too high for five of nine films with much La or Zr, and only 0.4 to 0.6 of the four highest measured constants, those of Nb₂O₅, SrTa₂O₆, LaLuO₃ and a bismuth borate.", "electronic_dielectric_constant": 4.53, "static_dielectric_constant": 24.1, "mean_born_charges_e": {"Hf": 5.03, "O": -2.54, "Sc": 3.95, "Zr": 5.05}}, "run_times": ["r²SCAN+rVV10 relaxation, perturbation theory with a field and Allen–Feldman sums in our DFT code (101 atoms): 630 s on 16 vCPUs (AMD EPYC)."]}